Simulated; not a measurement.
{"material": "amorphous SiO₂/largely crystalline HfO₂ with an oxide layer of B, at 3.6×10¹⁴ cations/cm²", "family": "thinner and thicker dipole layers between amorphous silica and largely crystalline hafnia", "design": {"dopant": "B", "codopant": null, "share": 50, "cations": 4}, "added_cations_1e14_per_cm2": {"B": 3.63}, "method": "Learned potentials made this structure. NEP89 quenched the two films, and PET-MAD relaxed them, and then, with every mass set to 25 u, melted the middle of the stack at 5000 K, held it at 3200 K for 4.5 ps, cooled it to 1400 K in 9 ps and then to 100 K, and relaxed it. r²SCAN at 500 eV (PAW, Γ point, dipole correction) then relaxed it for up to 12 steps, towards 0.12 eV/Å. Atoms tagged 0 stayed where the potentials put them, and those tagged 2 moved as one body. The undoped stacks' and crystalline oxides' values were calculated beforehand in the DFT code, with the same PAW files. A threshold shift is the vacuum step of a blank, which is the same stack with a layer of HfO₂, less this stack's. The blank's layer has as many cations as this one. What HSE06 adds to the blank is taken from a blank with eight. No cell was tested for whether bonds still join the silica to the hafnia.", "check_against_measurements": "At this dose the method failed its check. With La, Al and Y, mean shifts from the blank were 0.165 V off, where predicting no shift gives 0.166, though the three came out in the measured order. From the stack with no layer, which wasn't the check's zero, they were 0.05 V off. The measured values were interpolated or scaled from other doses, and the other elements and quantities are unchecked at this one. No measured shift was compared for B.", "limits": "There is no silicon channel, gate metal or fixed charge, and the layer was put at the interface by hand. The potentials have no explicit long-range electrostatics. PET-MAD's energies favour large dipoles more than r²SCAN's do, so it probably exaggerates differences between layers. The slab's free faces can set its gap. The melt's height is fixed by an assumed volume for each oxide, which the added thickness mostly repeats.", "note": "This is one small glass. Its step scatters from glass to glass by 0.6 to 1.2 V, depending on the layer, so only the mean of many is a prediction. A state's shares are as the DFT code divides it among the atoms, and another division would give other shares.", "zero_of_the_shifts": "The blank only adds HfO₂ to HfO₂, which should shift nothing, yet its vacuum step lies 0.21 ± 0.05 V from that of the stack with no layer, for an unknown cause. So the zero of these shifts is unsure by about that much, and those from the blank were mostly more negative than the measured ones. This layer's mean shift is negative from the blank and positive from the stack with no layer, so the calculation doesn't show which way it moves a threshold.", "threshold_shift_of_all_cells_V": {"mean": -0.098, "standard_error": 0.08, "cells": 127, "mean_from_the_stack_with_no_layer": 0.111}, "r2SCAN": {"vacuum_step_hafnia_less_silica_eV": -4.004, "slab_gap_eV": 1.677, "highest_filled_state_shares": {"Si": 0.04, "O": 0.95, "Hf": 0.0, "B": 0.01}, "lowest_empty_state_shares": {"Si": 0.0, "O": 0.4, "Hf": 0.6, "B": 0.0}, "threshold_shift_V": 3.402, "largest_force_left_eV_per_angstrom": 0.14, "dopants": {"B": {"effective_coordination_number": 3.17, "oxygen_bond_angstrom": 1.398, "share_of_its_oxygens_on_Si": 0.62, "share_of_its_oxygens_on_Hf": 0.38}}, "Si_O_Si_bridges": 43, "oxygens_on_one_Si": 10, "O_O_bonds": 0}, "structure_from_the_learned_potentials": {"cell_angstrom": [10.5, 10.5, 28.0], "elements": "Si Si O O O O O Si O O Si O O O Si O O O Si O O Si Si O O O O Si O O O O Si O Si O Si O Si O O O O O Si O Si Si Si O O Si Si O O O O O O Si O O O O O Si O Si Si O Si O O O O Hf O Hf Hf Hf O O O O O O Hf Hf Hf O O O Hf Hf Hf O O O O O Hf O O O O Hf Hf O O Hf O Hf O O O Hf Hf O O O Hf Hf O O Hf O Hf Hf O Hf O Hf O O O O O O O O O O O O B O O O O O B O B B", "tags": "0001110101000000110010010001101100011110110111111000000001011011000101102221221221121121121221121121222211112222121212121211112221221111111122221111111111", "positions_angstrom": [[7.484, 8.54, 6.323], [7.099, 0.85, 6.311], [1.597, 6.34, 5.98], [4.601, 0.873, 12.78], [2.576, 2.443, 12.57], [6.776, 0.154, 12.267], [4.735, 9.194, 8.989], [1.418, 9.683, 11.032], [6.748, 2.186, 5.445], [8.73, 1.192, 10.971], [2.865, 2.581, 6.448], [6.34, 3.605, 7.555], [8.898, 7.745, 6.369], [1.711, 3.65, 6.011], [1.023, 4.974, 6.622], [5.766, 0.5, 7.211], [1.416, 4.72, 13.021], [6.374, 0.657, 16.867], [5.43, 6.338, 6.086], [4.28, 2.982, 5.808], [5.678, 4.815, 12.306], [6.027, 9.98, 8.461], [9.657, 0.68, 8.141], [6.431, 2.526, 11.124], [5.428, 6.012, 7.701], [2.886, 7.628, 7.937], [1.308, 4.886, 8.224], [1.15, 3.169, 12.777], [1.849, 5.932, 10.706], [9.919, 5.189, 6.43], [6.634, 0.337, 9.669], [10.218, 6.519, 12.19], [6.574, 5.019, 8.338], [10.076, 2.051, 8.936], [5.82, 3.424, 6.014], [1.686, 3.402, 10.116], [7.142, 1.09, 10.999], [10.446, 2.829, 11.754], [1.27, 6.161, 12.232], [6.456, 7.503, 5.657], [3.367, 1.308, 10.417], [9.95, 5.054, 10.244], [7.07, 8.876, 7.871], [2.206, 7.242, 12.993], [5.685, 3.945, 10.936], [6.504, 4.845, 9.89], [7.083, 5.381, 12.956], [3.196, 1.087, 12.033], [9.763, 8.159, 9.555], [3.097, 2.569, 8.047], [2.08, 8.963, 5.851], [1.762, 10.338, 6.682], [2.645, 7.499, 6.333], [8.332, 1.097, 7.331], [2.472, 10.2, 8.125], [7.482, 9.965, 5.511], [10.321, 6.966, 8.381], [2.66, 8.909, 10.356], [4.007, 6.961, 5.643], [0.981, 4.893, 9.793], [2.284, 10.197, 12.387], [2.395, 1.121, 5.927], [9.448, 9.694, 8.937], [4.248, 3.727, 10.234], [0.201, 0.15, 7.011], [9.241, 6.435, 7.26], [7.943, 5.784, 7.951], [10.171, 1.779, 10.577], [3.154, 8.936, 8.859], [0.285, 8.606, 10.77], [3.097, 2.751, 9.658], [5.884, 4.93, 5.359], [5.536, 4.122, 20.625], [5.538, 7.623, 20.618], [8.063, 0.629, 20.819], [0.27, 7.448, 18.421], [8.06, 7.627, 20.816], [4.279, 0.623, 22.202], [5.223, 0.642, 18.532], [9.529, 4.125, 22.214], [2.809, 7.62, 20.809], [7.485, 4.138, 13.976], [4.258, 5.793, 18.244], [0.289, 0.636, 20.621], [0.646, 2.406, 14.109], [1.532, 5.909, 19.016], [4.281, 4.121, 22.208], [7.731, 2.167, 17.245], [2.316, 9.533, 16.9], [5.569, 2.375, 22.582], [6.8, 4.068, 17.162], [0.285, 4.123, 20.631], [9.529, 7.626, 22.203], [7.948, 5.983, 17.316], [0.584, 4.192, 18.502], [3.13, 2.369, 22.637], [1.051, 9.459, 18.869], [1.377, 2.335, 19.054], [0.321, 9.378, 22.565], [4.04, 9.405, 18.056], [1.698, 9.374, 21.098], [0.287, 7.622, 20.62], [2.813, 0.626, 20.812], [3.13, 9.371, 22.623], [9.61, 2.66, 17.984], [0.064, 0.803, 18.58], [5.298, 4.128, 18.533], [6.452, 7.43, 17.062], [8.38, 5.881, 22.636], [9.533, 0.627, 22.206], [5.54, 0.633, 20.623], [1.693, 2.373, 21.111], [2.917, 9.663, 15.109], [5.569, 9.374, 22.57], [4.319, 2.386, 18.255], [6.945, 5.875, 21.107], [0.242, 2.438, 15.92], [8.061, 4.126, 20.828], [8.758, 5.186, 15.699], [3.131, 5.876, 22.634], [5.187, 7.499, 18.548], [6.948, 9.378, 21.106], [1.163, 3.938, 16.636], [4.984, 7.738, 14.697], [7.514, 9.267, 16.924], [6.782, 2.217, 19.024], [4.278, 7.62, 22.197], [1.693, 5.87, 21.11], [8.382, 9.376, 22.634], [3.538, 8.522, 13.614], [0.32, 5.878, 22.582], [6.945, 2.377, 21.113], [1.082, 0.749, 16.806], [0.798, 0.611, 10.632], [6.58, 9.374, 18.886], [4.985, 9.089, 12.382], [6.713, 5.888, 19.042], [6.946, 6.74, 13.832], [8.981, 7.913, 17.476], [8.703, 2.804, 15.498], [8.381, 2.376, 22.641], [5.569, 5.874, 22.574], [0.321, 2.373, 22.585], [2.81, 4.122, 20.825], [8.314, 4.104, 15.009], [8.734, 7.243, 10.369], [8.878, 0.31, 17.463], [7.126, 8.794, 15.052], [9.601, 5.621, 18.391], [1.436, 7.817, 16.891], [5.476, 10.329, 12.481], [8.174, 5.431, 11.828], [6.34, 7.769, 14.505], [9.266, 6.075, 11.167]]}, "structure_after_r2SCAN": {"cell_angstrom": [10.5, 10.5, 28.0], "elements": "Si Si O O O O O Si O O Si O O O Si O O O Si O O Si Si O O O O Si O O O O Si O Si O Si O Si O O O O O Si O Si Si Si O O Si Si O O O O O O Si O O O O O Si O Si Si O Si O O O O Hf O Hf Hf Hf O O O O O O Hf Hf Hf O O O Hf Hf Hf O O O O O Hf O O O O Hf Hf O O Hf O Hf O O O Hf Hf O O O Hf Hf O O Hf O Hf Hf O Hf O Hf O O O O O O O O O O O O B O O O O O B O B B", "tags": "0001110101000000110010010001101100011110110111111000000001011011000101102221221221121121121221121121222211112222121212121211112221221111111122221111111111", "positions_angstrom": [[7.484, 8.54, 6.323], [7.099, 0.85, 6.311], [1.597, 6.34, 5.98], [4.499, 0.914, 12.855], [2.318, 2.261, 12.846], [6.669, 0.148, 12.29], [4.735, 9.194, 8.989], [1.393, 9.637, 11.045], [6.748, 2.186, 5.445], [8.684, 1.151, 10.981], [2.865, 2.581, 6.448], [6.34, 3.605, 7.555], [8.898, 7.745, 6.369], [1.711, 3.65, 6.011], [1.023, 4.974, 6.622], [5.766, 0.5, 7.211], [1.298, 4.634, 13.13], [5.637, 0.252, 17.206], [5.43, 6.338, 6.086], [4.28, 2.982, 5.808], [5.606, 4.723, 12.308], [6.027, 9.98, 8.461], [9.657, 0.68, 8.141], [6.39, 2.5, 11.118], [5.428, 6.012, 7.701], [2.886, 7.628, 7.937], [1.308, 4.886, 8.224], [0.942, 3.091, 12.962], [1.801, 5.819, 10.767], [9.919, 5.189, 6.43], [6.614, 0.312, 9.686], [10.159, 6.46, 12.218], [6.574, 5.019, 8.338], [10.076, 2.051, 8.936], [5.82, 3.424, 6.014], [1.603, 3.332, 10.117], [7.091, 1.061, 11.012], [10.358, 2.756, 11.83], [1.189, 6.044, 12.267], [6.456, 7.503, 5.657], [3.264, 1.332, 10.533], [9.901, 5.004, 10.258], [7.07, 8.876, 7.871], [2.111, 7.142, 13.03], [5.635, 3.906, 10.904], [6.466, 4.824, 9.891], [7.008, 5.246, 12.972], [3.074, 1.061, 12.128], [9.751, 8.133, 9.554], [3.097, 2.569, 8.047], [2.08, 8.963, 5.851], [1.762, 10.338, 6.682], [2.645, 7.499, 6.333], [8.332, 1.097, 7.331], [2.472, 10.2, 8.125], [7.482, 9.965, 5.511], [10.321, 6.966, 8.381], [2.669, 8.931, 10.368], [4.007, 6.961, 5.643], [0.929, 4.837, 9.786], [2.225, 10.107, 12.456], [2.395, 1.121, 5.927], [9.457, 9.685, 8.955], [4.184, 3.7, 10.24], [0.201, 0.15, 7.011], [9.241, 6.435, 7.26], [7.943, 5.784, 7.951], [10.129, 1.747, 10.588], [3.154, 8.936, 8.859], [0.292, 8.536, 10.774], [3.036, 2.725, 9.659], [5.884, 4.93, 5.359], [4.656, 3.69, 20.961], [4.658, 7.191, 20.954], [7.184, 0.197, 21.155], [-0.502, 7.037, 18.735], [7.181, 7.195, 21.152], [3.399, 0.19, 22.538], [4.454, 0.231, 18.838], [8.649, 3.693, 22.55], [1.929, 7.187, 21.145], [7.416, 3.937, 13.952], [3.463, 5.382, 18.557], [-0.591, 0.203, 20.957], [0.274, 2.449, 14.331], [0.702, 5.468, 19.355], [3.401, 3.688, 22.544], [6.994, 1.804, 17.557], [1.579, 9.108, 17.105], [4.689, 1.942, 22.918], [6.013, 3.653, 17.503], [-0.595, 3.69, 20.967], [8.65, 7.194, 22.539], [7.132, 5.609, 17.689], [-0.271, 3.747, 18.822], [2.25, 1.936, 22.973], [0.273, 9.03, 19.216], [0.588, 1.912, 19.386], [-0.559, 8.945, 22.901], [3.236, 8.994, 18.368], [0.818, 8.941, 21.434], [-0.593, 7.189, 20.956], [1.933, 0.193, 21.148], [2.251, 8.938, 22.959], [8.795, 2.222, 18.388], [-0.668, 0.382, 18.846], [4.489, 3.71, 18.843], [5.645, 7.076, 17.387], [7.5, 5.448, 22.972], [8.653, 0.194, 22.542], [4.66, 0.2, 20.959], [0.814, 1.94, 21.447], [2.446, 9.193, 15.429], [4.689, 8.941, 22.906], [3.526, 1.965, 18.573], [6.066, 5.443, 21.444], [-0.405, 2.044, 16.012], [7.181, 3.694, 21.164], [7.917, 4.876, 16.072], [2.251, 5.443, 22.97], [4.369, 7.107, 18.86], [6.068, 8.945, 21.442], [0.307, 3.507, 16.967], [4.665, 7.352, 14.742], [6.785, 8.882, 17.274], [5.988, 1.802, 19.343], [3.398, 7.188, 22.534], [0.813, 5.438, 21.446], [7.502, 8.944, 22.97], [3.327, 8.42, 13.772], [-0.56, 5.445, 22.918], [6.065, 1.944, 21.449], [0.352, 0.33, 17.033], [0.751, 0.573, 10.702], [5.754, 8.961, 19.26], [4.916, 9.108, 12.789], [5.875, 5.473, 19.382], [6.769, 6.531, 13.944], [8.18, 7.508, 17.922], [8.071, 2.511, 15.792], [7.502, 1.943, 22.978], [4.689, 5.442, 22.91], [-0.559, 1.94, 22.921], [1.93, 3.689, 21.161], [7.781, 3.831, 15.217], [8.72, 7.212, 10.379], [8.135, -0.093, 17.782], [6.697, 8.417, 15.404], [8.782, 5.196, 18.73], [0.624, 7.431, 17.178], [5.386, 10.355, 12.636], [8.108, 5.408, 11.875], [6.025, 7.434, 14.641], [9.214, 6.044, 11.176]]}, "run_times": ["melt and quench of 2 cells with the learned potential PET-MAD, 64 runs (154 atoms): 2,157 to 5,452 s each on 4 vCPUs (AMD EPYC, Intel Xeon).", "r²SCAN relaxation, 128 runs (154 atoms): 102 to 802 s each on 16 vCPUs (AMD EPYC, Intel Xeon).", "HSE06 single point, 4 runs (154 atoms): 323 to 417 s each on 16 vCPUs (AMD EPYC)."]}